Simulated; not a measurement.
{"formula": "LaSc2Mg", "space_group": "Immm", "property": "plasma frequency and Fermi velocity", "method": {"name": "r²SCAN", "program": "The DFT code and BoltzTraP2 26.3.1", "known_error": "In our tests on 28 metals, its plasma frequencies missed the measured ones by 13% in the median and were mostly too high, most of all in the magnets Fe and FeSn, at 1.7 and 2.6 times the measured."}, "notes": ["BoltzTraP2 interpolated the bands from 414 irreducible k-points. The sums over the Fermi surface are at 300 K, without spin–orbit coupling. The plasma frequency is Drude's, unscreened. All electrons are taken to have one mean free path λ, which isn't calculated. Correlations that make electrons heavier are left out.", "These are the figures of the magnetic order that is given, and can change much with that order."], "caution": "The crystal's structure or ground state is in some doubt; see the notes after the results.", "structure": {"cell": {"a": 3.626, "b": 5.561, "c": 10.946}, "sites": [["La", "2a", 0, 0, 0], ["Sc", "4j", 0.5, 0, 0.2729], ["Mg", "2c", 0.5, 0.5, 0]], "relaxed_in": "r²SCAN", "starting_structure": "a calculated one from the Alexandria database"}, "values": {"plasma_frequency_eV": 2.29, "rms_fermi_velocity_1e5_m_per_s": 2.57, "resistivity_times_mean_free_path_1e-16_ohm_m2": 25.6, "lowest_plasma_frequency_eV": 1.18, "highest_plasma_frequency_eV": 2.92, "resistivity_times_mean_free_path_along_best_axis_1e-16_ohm_m2": 16.1, "resistivity_times_mean_free_path_along_worst_axis_1e-16_ohm_m2": 86.6}, "ground_state": {"method": "r²SCAN", "program": "dft", "energy_above_hull_meV_per_atom": 97, "magnetic_order": "antiferromagnetic"}, "notes_on_the_results": {"notes": ["The plasma frequency is 2.92 eV along a, 2.39 along b and 1.18 along c, with a root mean square of 2.29. On their own k-mesh, these sums have 0.84 states per eV and atom at the Fermi level.", "The resistivity times λ is 16.1 × 10⁻¹⁶ Ω m² along a, 22.8 along b and 86.6 along c, with a harmonic mean of 25.6.", "The remaining notes are on the crystal's structure and ground state.", "Only some starts reach its moments, and DFT often gives such a metal moments that the real one lacks, so this one's may not be real."]}, "run_times": {"this_property": ["r²SCAN single point with band energies, 5 runs (8 atoms, 1,000 k-points, spin-polarised): from 63 s (bands at 70 k-points) to 98 s (bands at 320 k-points) on 16 vCPUs (Intel Xeon), summing to 6.0 min.", "BoltzTraP2, band interpolation and Boltzmann transport, 3 runs (8 atoms, 18 bands): from 5 s (414 irreducible k-points) to 6 s (175 irreducible k-points) on 4 vCPUs, summing to 17 s.", "Together these used 98 vCPU-minutes."]}}